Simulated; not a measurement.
{"formula": "Mg4ZrN4", "space_group": "P-1", "property": "Seebeck coefficient against doping and temperature", "of": {"carriers": "electrons"}, "method": {"name": "Boltzmann equation at a constant relaxation time, on HSE06's bands with spin–orbit coupling, as our own script fitted them to its levels and r²SCAN's", "program": "The DFT code and BoltzTraP2 26.3.1", "known_error": "In our only tests with gaps over 1 eV in r²SCAN, on three oxides and TiCoSb, whose gaps reach 2.2 eV, it fell short of all 14 measured coefficients, typically by a third."}, "notes": ["BoltzTraP2 interpolated the bands from 343 k-points that symmetry leaves distinct, and misses further points near the edges by about 1 meV.", "Each mass is that of one parabolic band with as many electrons and the same conductivity or Seebeck coefficient.", "The values without an axis are for grains of all orientations side by side. In so low a symmetry the axes are the conductivity's principal ones, which are found anew at each doping and temperature.", "While one sign of carrier conducts, the coefficient depends on how the relaxation time changes with energy, and not on its length. The second set of values has scattering in proportion to the density of states, which in doped crystals missed measurements by more, nearly always falling short, and sometimes had the wrong sign.", "The highest power factor is sought among the dopings of 10¹⁷ to 10²¹ per cm³ that give the coefficient the carriers' own sign, and leave the Fermi level within 0.5 eV of the gap.", "Doping only moves the Fermi level in the static crystal's bands, which is crude at 10²¹ per cm³. Phonon drag and polarons are left out, and whether the crystal can be so doped or so heated isn't calculated.", "The remaining notes are on the crystal's structure and ground state.", "The gap in r²SCAN is typically 20 to 30% too narrow, by our tests."], "caution": "Some of these results are doubtful; see the notes after them.", "values": {"net_doping_per_cm3": [1e+18, 1e+19, 1e+20, 1e+21], "seebeck_coefficient_microvolt_per_K": {"300 K": [-366, -179, -53, null], "600 K": [-457, -263, -100, null], "900 K": [-511, -315, -139, null]}, "seebeck_coefficient_with_scattering_by_density_of_states_microvolt_per_K": {"300 K": [-316, -137, -30, null], "600 K": [-405, -214, -62, null], "900 K": [-457, -262, -92, null]}, "seebeck_coefficient_by_axis_microvolt_per_K": {"best conducting": {"300 K": [-365, -179, -53, null], "600 K": [-456, -262, -100, null], "900 K": [-510, -315, -139, null]}, "second": {"300 K": [-366, -179, -53, null], "600 K": [-457, -263, -100, null], "900 K": [-511, -315, -138, null]}, "third": {"300 K": [-367, -181, -54, null], "600 K": [-459, -265, -102, null], "900 K": [-514, -318, -140, null]}}, "conductivity_over_relaxation_time_1e18_per_ohm_m_s": {"300 K": [0.077, 0.76, 6.9, null], "600 K": [0.073, 0.73, 6.7, null], "900 K": [0.07, 0.69, 6.5, null]}, "conductivity_over_relaxation_time_by_axis_1e18_per_ohm_m_s": {"best conducting": {"300 K": [0.097, 0.96, 8.6, null], "600 K": [0.092, 0.91, 8.4, null], "900 K": [0.087, 0.87, 8.1, null]}, "second": {"300 K": [0.086, 0.85, 7.7, null], "600 K": [0.082, 0.81, 7.5, null], "900 K": [0.078, 0.77, 7.2, null]}, "third": {"300 K": [0.048, 0.48, 4.4, null], "600 K": [0.046, 0.46, 4.3, null], "900 K": [0.045, 0.44, 4.2, null]}}, "fermi_level_above_the_conduction_band_bottom_eV": {"300 K": [-0.04, 0.03, 0.2, null], "600 K": [-0.15, -0.02, 0.18, null], "900 K": [-0.27, -0.08, 0.16, null]}, "conductivity_mass_in_electron_masses": {"300 K": [0.37, 0.37, 0.41, null], "600 K": [0.38, 0.39, 0.42, null], "900 K": [0.4, 0.41, 0.43, null]}, "seebeck_mass_in_electron_masses": {"300 K": [0.37, 0.37, 0.39, null], "600 K": [0.38, 0.38, 0.39, null], "900 K": [0.38, 0.38, 0.39, null]}, "highest_power_factor_over_relaxation_time_1e10_W_per_m_K2_s": {"300 K": 2.6, "600 K": 7.1, "900 K": 13}, "doping_at_that_power_factor_per_cm3": {"300 K": 2e+19, "600 K": 6e+19, "900 K": 1e+20}, "seebeck_coefficient_at_that_power_factor_microvolt_per_K": {"300 K": -134, "600 K": -134, "900 K": -139}, "gap_of_these_bands_eV": 2.41}, "structure": {"cell": {"a": 5.596, "b": 5.639, "c": 8.385, "alpha": 70.53, "beta": 81.18, "gamma": 67.37}, "sites": [["Mg", "2i", 0.2175, 0.3341, 0.2824], ["Mg", "2i", 0.2402, 0.5535, 0.9287], ["Mg", "2i", 0.2445, 0.9963, 0.0808], ["Mg", "2i", 0.2572, 0.7359, 0.5003], ["Zr", "2i", 0.2306, 0.1092, 0.7172], ["N", "2i", 0.0056, 0.0846, 0.3043], ["N", "2i", 0.0219, 0.3168, 0.8826], ["N", "2i", 0.3465, 0.3388, 0.4947], ["N", "2i", 0.4952, 0.8009, 0.8993]], "relaxed_in": "r²SCAN", "starting_structure": "a calculated one from the Materials Project"}, "ground_state": {"method": "r²SCAN", "program": "dft", "energy_above_hull_meV_per_atom": 115, "magnetic_order": "none"}, "notes_on_the_results": {"notes": ["The bands are r²SCAN's, corrected by a fit to HSE06's own levels at 40 k-points. Near the edges the fit misses a point that is left out of it by about 8 meV, on average.", "The bands have a gap of 2.41 eV, against a gap of 1.87 eV in r²SCAN with spin–orbit coupling.", "Within 0.3 eV of their bottom, the conduction bands have minima at Γ (one valley).", "A null Seebeck coefficient at one doping is where the Fermi level would lie over 0.5 eV beyond the gap, which wasn't calculated."]}, "run_times": {"this_property": ["r²SCAN+SOC single point with band energies, 6 runs (18 atoms, 48 k-points): from 8 s (bands at 10 k-points) to 35 s (bands at 99 k-points) on 16 vCPUs (AMD EPYC), summing to 2.3 min.", "Gaussian-process model of a hybrid's correction to the bands, 3 runs: 2 to 3 s each on 4 vCPUs (Intel Xeon), summing to 7 s.", "HSE06+SOC single point with band energies, 2 runs (18 atoms, 18 k-points, light settings): 84 s (bands at 12 k-points) and 2.0 min (bands at 18 k-points) on 16 vCPUs (AMD EPYC).", "BoltzTraP2, band interpolation and Boltzmann transport (18 atoms, 10 bands, 343 irreducible k-points): 7 s on 4 vCPUs (Intel Xeon).", "BoltzTraP2, band interpolation and search for valleys (18 atoms, 10 bands, 343 irreducible k-points): 3 s on 4 vCPUs (Intel Xeon).", "Together these used 93 vCPU-minutes."]}}